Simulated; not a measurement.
{"formula": "RbK3Ru2O8", "space_group": "P-3m1", "property": "electric field gradients and quadrupole couplings", "method": {"name": "r²SCAN", "program": "dft", "known_error": "In our tests on 74 crystals, none a known magnet or with a U, 83 quadrupole couplings lay typically 10% from the measured ones, but small ones can be far off, and in four salts with nearly degenerate d orbitals Fe's Mössbauer splittings were mostly 1.6 to 3 times too large."}, "notes": ["The gradients are for atoms at rest. Vzz is the tensor's principal value of largest size. A coupling is the size of eQVzz/h, for the isotope's tabulated quadrupole moment Q (Stone, IAEA, INDC(NDS)-0833, 2021). A site's number counts its element's sites in the structure's order.", "The gradients are those of the magnetic state, whose order, uneven filling of the orbitals or slight distortion can give a site a gradient or an asymmetry that the structure's symmetry forbids. Where it makes a site's atoms differ, the largest is given. An NQR line leaves out the hyperfine field of that order, which would split it.", "The remaining notes are on the crystal's structure and ground state.", "r²SCAN can choose the wrong magnetic order, or give one to a crystal that really has none."], "caution": "The crystal's structure or ground state is in some doubt; see the notes after the results.", "structure": {"cell": {"a": 6.15, "c": 8.33}, "sites": [["Rb", "1a", 0, 0, 0], ["K", "1b", 0, 0, 0.5], ["K", "2d", "1/3", "2/3", 0.1804], ["Ru", "2d", "1/3", "2/3", 0.6891], ["O", "2d", "1/3", "2/3", 0.4795], ["O", "6i", 0.1793, 0.8207, 0.7707]], "relaxed_in": "r²SCAN", "starting_structure": "a calculated one from the Alexandria database"}, "values": {"sites": {"Rb": {"Vzz_1e21_V_per_m2": -8.67, "asymmetry": 0.0, "isotope": "87Rb", "quadrupole_coupling_size_MHz": 28.0, "highest_NQR_line_MHz": 14.0}, "K1": {"Vzz_1e21_V_per_m2": -2.17, "asymmetry": 0.01, "Vzz_axis": "along c", "isotope": "39K", "quadrupole_coupling_size_MHz": 3.17, "highest_NQR_line_MHz": 1.58}, "K2": {"Vzz_1e21_V_per_m2": -0.61, "asymmetry": 0.03, "Vzz_axis": "along c (towards a neighbouring O)", "isotope": "39K", "quadrupole_coupling_size_MHz": 0.893, "highest_NQR_line_MHz": 0.446}, "Ru": {"Vzz_1e21_V_per_m2": 0.72, "asymmetry": 0.06, "isotope": "101Ru", "quadrupole_coupling_size_MHz": 8.04, "highest_NQR_line_MHz": 2.41}, "O1": {"Vzz_1e21_V_per_m2": 8.04, "asymmetry": 0.0, "isotope": "17O", "quadrupole_coupling_size_MHz": 4.98, "highest_NQR_line_MHz": 1.49}, "O2": {"Vzz_1e21_V_per_m2": 9.18, "asymmetry": 0.07, "isotope": "17O", "quadrupole_coupling_size_MHz": 5.68, "highest_NQR_line_MHz": 1.7}}}, "ground_state": {"method": "r²SCAN", "program": "dft", "energy_above_hull_meV_per_atom": 67, "magnetic_order": "antiferromagnetic"}, "notes_on_the_results": {"notes": ["The remaining notes are on the crystal's structure and ground state.", "Without a U, the gap in r²SCAN of a compound with moments on an open d shell can be several times too narrow.", "The ground state leaves out spin–orbit coupling, which is strong on Ru, and can change or remove the moments, and with them the order and any gap."]}, "run_times": {"this_property": ["r²SCAN single point with electric field gradients (28 atoms, 72 k-points, spin-polarised): 34 s on 16 vCPUs (Intel Xeon)."]}}